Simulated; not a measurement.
{"formula": "CsAgO", "space_group": "I4/mmm", "property": "point defect", "of": {"defect": "O vacancy"}, "method": {"name": "r²SCAN+rVV10 supercell at one k-point, searched from several starting structures in PBEsol, corrected for its size, and set against HSE06's band edges", "program": "VASP 6.6.1, with our DFT code for the band edges and the permittivity, and pydefect 0.10.1 for the correction", "known_error": "Seven anion vacancies' levels were 0.6 eV from measured ones on average; formation energies were 0.5 eV off for Schottky and Frenkel pairs, nearly all in halides, and a like calculation of neutral oxygen vacancies was 0.8 eV off."}, "notes": ["Charges from +2 to 0 were calculated, in a supercell of 48 atoms whose images lie 11.8 Å apart. There, at one mean-value k-point, away from Γ, VASP relaxed five defect structures with PBEsol, and then, with r²SCAN+rVV10, the best at each charge that the defect held. A relaxation stops, often at its first step in the second functional, once it is predicted to gain under 4 meV more in the first or 8 meV in the second, and that gain is counted. One that runs out of steps may have up to 50 meV left. The size correction (after Kumagai and Oba) uses a static permittivity of 6.4 to 7.0 by axis.", "O₂ is taken as no richer than at 1000 K and 1 bar, and all else is at 0 K.", "The remaining notes are on the crystal's structure and ground state.", "A measured crystal that otherwise matches it is reported with a distortion to a lower symmetry, which the calculated one lacks.", "r²SCAN+rVV10 puts Cu's and Ag's filled d levels too high, so such a compound's gap is typically 0.8 to 1.5 eV too narrow, and can close."], "caution": "Some of these results are doubtful; see the notes after them.", "structure": {"cell": {"a": 10.131, "c": 6.129}, "sites": [["Cs", "8i", 0.3036, 0, 0], ["Ag", "8h", 0.3572, 0.3572, 0], ["O", "8j", 0.2144, 0.5, 0]], "relaxed_in": "r²SCAN+rVV10", "starting_structure": "a measured one from the Crystallography Open Database"}, "values": {"host_band_gap_eV": 2.75, "stable_charges": [1, 0], "further_charges_may_be_stable": true, "transition_levels": [{"charges": "+1/0", "above_valence_band_eV": 0.69, "below_conduction_band_eV": 2.06}], "formation_energy_with_fermi_level_at_valence_band_top_eV": {"+1": 0.88, "0": 1.57}, "formation_energy_with_fermi_level_in_mid_gap_eV": 1.57, "growth_for_these_energies": {"favours_the_defect": "most", "chemical_potentials_from_elements_at_0_K_eV": {"O": -1.38}, "in_equilibrium_with": ["elemental Ag", "solid Cs₃AgO₂ (structure by analogy)"]}, "opposite_growth": {"chemical_potentials_from_elements_at_0_K_eV": {"O": -1.1}, "in_equilibrium_with": ["O₂ gas at 1000 K and 1 bar"], "adds_to_formation_energy_eV": 0.28}, "unpaired_electrons": {"+1": 1, "0": 0}, "capture_of_a_carrier": {"charge_before": 1, "captures": "electron", "zero_phonon_line_eV": 2.06, "relaxation_energy_eV": 0.32, "mean_phonon_energy_meV": 39, "huang_rhys_factor": 8.2, "classical_barrier_to_nonradiative_capture_eV": 2.38, "emission_peak_if_radiative_eV": 1.74, "emission_width_at_300_K_eV": 0.33}}, "ground_state": {"method": "r²SCAN+rVV10", "program": "our DFT code", "energy_above_hull_meV_per_atom": 0, "magnetic_order": "none"}, "notes_on_the_results": {"notes": ["Aligned by the mean electrostatic potential, HSE06's valence-band top lies 0.71 eV below r²SCAN+rVV10's, and its conduction-band bottom 0.26 eV above r²SCAN+rVV10's, whose gap is 1.77 eV with the supercell's settings. Unless it is said below, a deep level stays put while those edges move, so its depth changes by that edge's shift.", "At a charge of +1, with one unpaired electron and 83% of the atoms' spin on three O and two Ag, its 2 nearest Ag (at first 2.05 Å away) move about 0.05 Å inwards. At a charge of 0, its 2 nearest Ag (at first 2.05 Å away) move about 0.05 Å inwards.", "At a charge of +1 the defect can capture an electron from the conduction-band bottom, which frees 2.06 eV. The atoms then move, by 2.4 amu^½ Å in mass-weighted distance, and give 0.32 eV to phonons, so the emission peaks at 1.74 eV. Of that relaxation, 0.20 eV is the correction for the cell's size, mostly for the ions' polarisation beyond it. The motion and its forces are only those within the cell. By the forces that set off that motion, the phonons' mean energy is 39 meV, and so the Huang–Rhys factor is 8.2. That makes the band 0.26 eV wide at half its height in the cold, and 0.33 eV at 300 K. The two states' parabolas cross 2.4 eV up, which is the classical barrier to capture without light. Any error in HSE06's gap passes into these energies. Stiff modes rule the phonons' mean energy, so the Huang–Rhys factor is a lower bound. In our tests in GaN, this method's emission peaks were 0.15 to 0.9 eV too low.", "No run was made at a negative charge, since the search stops where PBEsol shows no level of the defect's own for more electrons, so such a state isn't ruled out.", "The level (+1/0) lies inside r²SCAN's own valence band, and would leave the gap if it moved with that edge to HSE06's. HSE06 often makes so wide a gap too narrow, by a few tenths of an eV or, in the widest, by over 2 eV, so levels may lie further from one edge or both than is given, and one just inside the true gap may be missed. The edges' error also passes into the formation energies of charged states, and of those with a shallow or localised carrier.", "The remaining notes are on the crystal's structure and ground state.", "The crystal's relaxation began in space group I4/m with 12 atoms in the primitive cell, and ended within 0.03 Å of the higher symmetry of space group I4/mmm.", "Learned potentials relaxed some other structures of this formula and put them higher, and DFT didn't calculate them, so one may still be lower."]}, "run_times": {"this_property": ["Our DFT code, r²SCAN single point, 2 runs (12 atoms): 8 s (32 k-points) and 17 s (160 k-points) on 4 vCPUs (AMD EPYC).", "Our DFT code, r²SCAN single point with band energies, 2 runs (12 atoms, 32 k-points): 7 s (bands at 3 k-points) and 16 s (bands at 34 k-points) on 4 vCPUs (AMD EPYC).", "Our DFT code, HSE06 single point (12 atoms, 45 k-points): 41 s on 16 vCPUs (AMD EPYC).", "Our DFT code, r²SCAN single point with band energies (12 atoms, 81 k-points, bands at 4 k-points): 13 s on 4 vCPUs (AMD EPYC).", "Our DFT code, r²SCAN DFPT Γ-point phonons, permittivity and Born charges with their ground state (12 atoms, 45 k-points, further k-points of its own for the field's response): 34 s on 16 vCPUs (AMD EPYC).", "pydefect, finite-size charge corrections, 5 runs: 2 to 3 s each on 4 vCPUs (AMD EPYC), summing to 12 s.", "Its runs, timed or not, include those on the perfect crystal, and any on an element, but not those behind its hull of competing phases."]}}